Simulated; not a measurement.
{"formula": "Ag3GeF6", "space_group": "Pnnm", "property": "optical response and colour of a metal", "method": {"name": "r²SCAN", "program": "dft", "known_error": "In our tests on 21 metals, its reflectance near 633 nm missed the measured one by 4 percentage points in the median, but by 19 to 28 in copper, TiN and AuAl₂, and in an earlier test by 38 in VN."}, "notes": ["The spectrum is that of independent particles, without local fields or spin–orbit coupling. The free electrons' damping isn't calculated, but taken as 0.1 eV. The transitions between bands are smeared by 0.1 eV, and their lifetimes, which would smooth peaks and dips, are left out.", "A reflectance is a flat surface's at normal incidence, and the colour is that of its mirror reflection in daylight. They and ε are means over polarisations. The film is free-standing and has that mean ε, and the sunlight is AM1.5G. The sphere is far smaller than the wavelength, and a value for a range is a mean over photon energy.", "r²SCAN puts the filled d bands of Ag too high, so any transitions from them begin too low, in a true metal by some tenths of an eV.", "The lowest plasmon is taken as the first energy at which ε₁ rises through zero with an ε₂ under 2, or under 5 if that zero is sharp. The strongest peak of energy loss can lie far higher."], "caution": "The crystal's structure or ground state is in some doubt; see the notes after the results.", "values": {"unscreened_plasma_energy_of_free_electrons_eV": 2.18, "least_unscreened_plasma_energy_over_polarisations_eV": 1.8, "polarisation_of_plasmon_and_onset": "along a", "lowest_plasmon_eV": 1.38, "interband_onset_eV": 2.55, "width_of_clear_window_above_plasmon_eV": 1.18, "reflectance_percent": {"450 nm": 17, "550 nm": 12, "633 nm": 8, "650 nm": 8}, "permittivity_at_633_nm": {"ε1": 3.2, "ε2": 0.27}, "interband_ε2": {"0.5 eV": 0.07, "0.75 eV": 0.02, "1 eV": 0.01, "1.25 eV": 0.0, "1.5 eV": 0.0, "2 eV": 0.21, "3 eV": 3.3, "5 eV": 1.3}, "colour_CIELAB": {"L*": 41, "a*": -5, "b*": -13, "C*": 14}, "sunlight_absorbed_by_an_opaque_piece_percent": 79, "daylight_through_a_10_nm_film_percent": 91, "width_of_hyperbolic_range_eV": 0.33, "absorption_of_a_small_sphere_in_water_um2_per_um3": {"400 to 700 nm": 8.6, "700 to 1350 nm": 8.4}, "mean_interband_ε2_from_800_to_2500_nm": 0.02}, "structure": {"cell": {"a": 5.006, "b": 6.998, "c": 7.82}, "sites": [["Ag", "2a", 0, 0, 0], ["Ag", "4f", 0, 0.5, 0.3207], ["Ge", "2b", 0, 0, 0.5], ["F", "4g", 0.2003, 0.3603, 0], ["F", "8h", 0.1378, 0.154, 0.3343]], "relaxed_in": "r²SCAN", "starting_structure": "a calculated one from the Alexandria database"}, "ground_state": {"method": "r²SCAN", "program": "dft", "energy_above_hull_meV_per_atom": 97, "magnetic_order": "none"}, "notes_on_the_results": {"notes": ["The free electrons' plasma energy is 2.18 eV (2.7 along a, 1.9 along b and 1.8 along c). The plasmon is given for light polarised along a, where the crystal conducts best. With the transitions between bands, the lowest plasmon lies at 1.38 eV, where that polarisation's ε₁ rises through zero and ε₂, with the free electrons' part, is 0.29. By axis, the lowest plasmons are: 1.38 eV along a, 0.99 eV along b and 0.94 eV along c.", "Up to 8 eV, the mean ε₂ of the transitions between bands has local peaks of 3.3 at 2.9 eV, 1.4 at 4.9 eV, 1.6 at 6.2 eV and 1.7 at 7.2 eV. For light polarised along a, the ε₂ of the transitions between bands first reaches 1 at 2.55 eV. It stays under 1 from the plasmon up to 2.55 eV, which is a clear window of 1.18 eV.", "At 633 nm, depending on the polarisation, it reflects 5% along a, 8% along b and 11% along c, a contrast of 5 points by the unrounded values.", "Between 0.5 and 5 eV, a small sphere of it in water absorbs with its most prominent peak at 1.01 eV, where its cross-section for each volume is 51 μm² per μm³ and ε is −3.5 + 0.73i for the polarisation that absorbs most. The sphere's plasmon needs ε₁ near −3.5 and a small ε₂.", "From 0.99 eV to 1.32 eV the crystal is hyperbolic: ε₁ is negative for one polarisation and positive for another, and in both larger in size than ε₂. The loss matters least at 1.09 eV, where ε is −2.5 + 0.58i along a, 0.66 + 0.28i along b and 1.1 + 0.25i along c. Its lower end is set by the positive ε₁, and just beyond it ε is 0.32 + 0.34i along c. Its upper end is set by the negative ε₁, and just beyond it ε is −0.31 + 0.32i along a.", "The remaining notes are on the crystal's structure and ground state.", "In our runs, under 1% of the halogen-rich crystals that began from a measured structure were metals without moments. So the real crystal may distort, split its valences or take moments, and have a gap, though HSE06 seldom opened one in such a metal's own structure."]}, "run_times": {"this_property": ["r²SCAN single point with independent-particle optics (20 atoms, 210 k-points, 105-point k-mesh for the optics, 199 bands, k·p interpolation between the k-points): 33 s on 16 vCPUs (AMD EPYC)."]}}